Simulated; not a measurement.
{"formula": "MgHg2Cd2Te5", "space_group": "I-4m2", "property": "Seebeck coefficient against doping and temperature", "of": {"carriers": "holes"}, "method": {"name": "Boltzmann equation at a constant relaxation time, on HSE06's bands with spin–orbit coupling, as our own script fitted them to its levels and r²SCAN's", "program": "The DFT code and BoltzTraP2 26.3.1", "known_error": "In our tests on 16 doped crystals with gaps under 1 eV in r²SCAN, it missed 66 measured coefficients by 20 μV/K in the median, and nine in ten by under 70. Our checks add no k-points between the lines that a note describes, so a value can occasionally be off by several times what they show, above all where many bands cross near an edge, as in a supercell."}, "notes": ["Each mass is that of one parabolic band with as many holes and the same conductivity or Seebeck coefficient. Those are of the holes alone, and count the undoped crystal's own among them.", "The values without an axis are for grains of all orientations side by side.", "While one sign of carrier conducts, the coefficient depends on how the relaxation time changes with energy, and not on its length. The second set of values has scattering in proportion to the density of states, which in doped crystals missed measurements by more, nearly always falling short, and sometimes had the wrong sign.", "The highest power factor is sought among the dopings of 10¹⁷ to 10²¹ per cm³ that give the coefficient the carriers' own sign, and leave the Fermi level within 0.5 eV of the gap.", "Doping only moves the Fermi level in the static crystal's bands, which is crude at 10²¹ per cm³. Phonon drag and polarons are left out, and whether the crystal can be so doped or so heated isn't calculated.", "The remaining notes are on the crystal's structure and ground state.", "The ground state's two gaps alone don't show whether spin–orbit coupling has inverted the bands.", "Without spin–orbit coupling, a narrow gap in r²SCAN+rVV10 of a compound of Sb, Te, Hg or Tl can be too wide as well as too narrow.", "With spin–orbit coupling a gap in r²SCAN+rVV10 is usually too narrow, unless the bands are inverted, so it needn't be nearer the real one than the gap without."], "caution": "Some of these results are doubtful; see the notes after them.", "structure": {"cell": {"a": 4.606, "c": 32.434}, "sites": [["Mg", "2a", 0, 0, 0], ["Hg", "4e", 0, 0, 0.1997], ["Cd", "4e", 0, 0, 0.401], ["Te", "2c", 0, 0.5, 0.25], ["Te", "4f", 0, 0.5, 0.0484], ["Te", "4f", 0, 0.5, 0.6491]], "relaxed_in": "r²SCAN+rVV10", "starting_structure": "a calculated one, made by putting other elements into a structure from the Materials Project or the Crystallography Open Database and relaxing it with the learned potential PET-OMat"}, "values": {"net_doping_per_cm3": [1e+18, 1e+19, 1e+20, 1e+21], "seebeck_coefficient_microvolt_per_K": {"300 K": [448, 262, 108, 27], "600 K": [556, 361, 178, 52], "900 K": [486, 414, 225, 76]}, "seebeck_coefficient_with_scattering_by_density_of_states_microvolt_per_K": {"300 K": [337, 164, 66, 8], "600 K": [470, 285, 129, 21], "900 K": [-301, 319, 172, 36]}, "seebeck_coefficient_by_axis_microvolt_per_K": {"a": {"300 K": [450, 266, 117, 25], "600 K": [565, 369, 186, 50], "900 K": [514, 421, 230, 74]}, "c": {"300 K": [441, 248, 64, 43], "600 K": [512, 315, 126, 73], "900 K": [328, 370, 187, 92]}}, "conductivity_over_relaxation_time_1e18_per_ohm_m_s": {"300 K": [0.048, 0.46, 4.0, 30], "600 K": [0.04, 0.39, 3.7, 29], "900 K": [0.041, 0.36, 3.5, 28]}, "conductivity_over_relaxation_time_by_axis_1e18_per_ohm_m_s": {"a": {"300 K": [0.056, 0.54, 4.9, 40], "600 K": [0.05, 0.49, 4.8, 39], "900 K": [0.052, 0.47, 4.6, 38]}, "c": {"300 K": [0.03, 0.29, 2.1, 8.8], "600 K": [0.02, 0.19, 1.5, 8.7], "900 K": [0.018, 0.14, 1.2, 8.6]}}, "undoped_seebeck_coefficient_microvolt_per_K": {"600 K": -501, "900 K": -332}, "undoped_seebeck_coefficient_with_scattering_by_density_of_states_microvolt_per_K": {"600 K": -648, "900 K": -427}, "undoped_seebeck_coefficient_by_axis_microvolt_per_K": {"a": {"600 K": -462, "900 K": -298}, "c": {"600 K": -595, "900 K": -420}}, "undoped_conductivity_over_relaxation_time_1e18_per_ohm_m_s": {"600 K": 0.0016, "900 K": 0.035}, "undoped_conductivity_over_relaxation_time_by_axis_1e18_per_ohm_m_s": {"a": {"600 K": 0.0017, "900 K": 0.038}, "c": {"600 K": 0.0014, "900 K": 0.03}}, "undoped_carriers_of_each_sign_per_cm3": {"600 K": 5100000000000000.0, "900 K": 1.3e+17}, "fermi_level_below_the_valence_band_top_eV": {"300 K": [-0.06, 0.0, 0.1, 0.39], "600 K": [-0.19, -0.07, 0.07, 0.38], "900 K": [-0.35, -0.17, 0.03, 0.37]}, "conductivity_mass_in_electron_masses": {"300 K": [0.59, 0.62, 0.71, 0.94], "600 K": [0.71, 0.71, 0.76, 0.96], "900 K": [0.78, 0.78, 0.81, 0.99]}, "seebeck_mass_in_electron_masses": {"300 K": [0.7, 0.75, 0.85, 0.89], "600 K": [0.82, 0.82, 0.85, 0.88], "900 K": [0.84, 0.84, 0.86, 0.88]}, "highest_power_factor_over_relaxation_time_1e10_W_per_m_K2_s": {"300 K": 4.8, "600 K": 12, "900 K": 21}, "doping_at_that_power_factor_per_cm3": {"300 K": 6e+19, "600 K": 2e+20, "900 K": 3e+20}, "seebeck_coefficient_at_that_power_factor_microvolt_per_K": {"300 K": 135, "600 K": 143, "900 K": 146}, "gap_of_these_bands_eV": 0.77}, "ground_state": {"method": "r²SCAN+rVV10", "program": "dft", "energy_above_hull_meV_per_atom": 4, "magnetic_order": "none"}, "notes_on_the_results": {"notes": ["The bands are r²SCAN's, corrected by a fit to HSE06's own levels at 36 k-points. Near the edges the fit misses a point that is left out of it by about 2 meV, on average.", "The bands have a gap of 0.77 eV, against a gap of 0.46 eV in r²SCAN with spin–orbit coupling.", "The sums count the calculated bands' states within 1.2 eV of the band edges, with BoltzTraP2's limit on the Fermi function's argument (fd._FD_XMAX) set to 60. For the second set, our script finds the mean squared velocity at each energy in bins of 0.005 meV, on up to eight randomly shifted k-meshes.", "BoltzTraP2 interpolated the bands from 316 k-points that symmetry leaves distinct, and misses further points near the edges by about 1 meV. The crystal's lattice planes lie up to 16.2 Å apart, so each k-point near a band edge was put on a line of 16 across the zone, at right angles to those planes. As a check, the sums were repeated with lines of half as many, and with a Fourier series that is smoother from one line to the next, each time with other random shifts. That changes the given tables of Seebeck coefficients and conductivities by 2% or less, with a coefficient's size taken as at least 86 μV/K and at most 500.", "The undoped crystal's own electrons and holes change the coefficient by 10 μV/K or more up to 10¹⁸ per cm³ at 900 K, and the second set's often at heavier doping and lower temperature too. Those values hang on the gap, and on giving electrons and holes the same relaxation time.", "The undoped values hang on the gap, and the coefficient above all on the assumption that electrons and holes have the same relaxation time. At 600 K they hold only for a perfect crystal, since a real one's defects can outnumber so few carriers. At 300 K so few carriers cross the gap that they aren't given."]}, "run_times": {"this_property": ["r²SCAN single point, 2 runs (10 atoms): 11 s (25 k-points) and 16 s (128 k-points) on 4 vCPUs (Intel Xeon 6975P-C).", "r²SCAN single point with band energies (10 atoms, 81 k-points, bands at 53 k-points): 14 s on 16 vCPUs (Intel Xeon).", "r²SCAN single point with band energies (10 atoms, 81 k-points, bands at 3 k-points): 18 s on 4 vCPUs (Intel Xeon 6975P-C).", "r²SCAN+SOC single point with band energies, 8 runs (10 atoms, 81 k-points): from 26 s (bands at 6 k-points) to 1.8 min (bands at 70 k-points) on 16 vCPUs, summing to 8.5 min.", "Gaussian-process model of a hybrid's correction to the bands, 3 runs: 1 s each on 4 vCPUs (AMD EPYC), summing to 3 s.", "HSE06+SOC single point with band energies, 5 runs (10 atoms, 25 k-points, bands at 6 k-points, light settings): 2.7 to 4.4 min each on 32 vCPUs, summing to 19 min.", "BoltzTraP2, band interpolation and Boltzmann transport, 3 runs (10 atoms, 14 bands): from 16 s (197 irreducible k-points) to 19 s (316 irreducible k-points) on 4 vCPUs (AMD EPYC), summing to 51 s.", "Together these used 12 vCPU-hours."]}}